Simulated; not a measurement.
{"formula": "CaPd4As2", "space_group": "P4_2/mnm", "property": "Bader charges", "method": {"name": "r²SCAN, with Bader's analysis of the density", "program": "our DFT code", "known_error": "In our tests on over 100 crystals, our DFT code's and VASP's mean charges of an element differed by 0.01 e in the median, and by about 0.3 e at most, in perchlorates, where our DFT code's match a calculation with all the electrons."}, "notes": ["A Bader charge is not an oxidation state: in a salt it's usually smaller, and in an alloy it also counts how the atoms share the space.", "Our own script averages the atoms' charges, and gives any maximum of the density on a bond between two like atoms of a non-metal or metalloid to those atoms.", "Electrons between the atoms, as in an electride, count as an atom's unless the density has a maximum there."], "structure": {"cell": {"a": 7.876, "c": 3.908}, "sites": [["Ca", "2a", 0, 0, 0], ["Pd", "8i", 0.1675, 0.5811, 0], ["As", "4f", 0.2765, 0.2765, 0]], "relaxed_in": "r²SCAN", "starting_structure": "a calculated one from the Alexandria database"}, "values": {"mean_charges_e": {"Ca": 1.45, "Pd": -0.23, "As": -0.27}, "mean_basin_volumes_Å3": {"Ca": 13.5, "Pd": 17.6, "As": 18.6}}, "ground_state": {"method": "r²SCAN", "program": "our DFT code", "energy_above_hull_meV_per_atom": 0, "magnetic_order": "none"}, "run_times": {"this_property": ["Our DFT code, r²SCAN single point with Bader charges (14 atoms, 400 k-points): 45 s on 4 vCPUs (AMD EPYC)."]}}